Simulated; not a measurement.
{"formula": "TiBe2", "space_group": "Fd-3m", "property": "relaxed structure and formation energy", "method": {"name": "r²SCAN", "program": "dft", "known_error": "On alloys and other crystals with few anions or none in our tests, it missed measured formation enthalpies by 0.05 eV per atom and volumes by 1.5% on average. Its competing phases and elements may have used one too. Put on one zero, their energies agreed within 0.13 meV per atom in nine of ten, but about one magnetic run in fifty ended in another state."}, "notes": ["A learned potential took the relaxation's first steps, and DFT finished it. No distortion of lower symmetry was looked for, except any that an order of spins or orbitals brings, so the crystal may be unstable against one.", "The hull is built from a list of measured and predicted phases of these elements, in the same method. Most of those were relaxed by a learned potential and then loosely by DFT, which in a few left the potential's cell as it was.", "In our tests the cohesive energies of 22 transition metals missed by 0.4 eV per atom on average, and a compound carries its elements' errors in proportion.", "The states at the Fermi level are averaged over about 0.1 eV.", "The formation energy is relative to ω-Ti (lower in r²SCAN than its usual form) and hcp Be.", "r²SCAN can give a metal moments that are too large, or that the real one lacks, and can choose the wrong order."], "structure": {"origin_choice": 2, "cell": {"a": 6.432}, "sites": [["Ti", "8a", 0.125, 0.125, 0.125], ["Be", "16d", 0.5, 0.5, 0.5]], "relaxed_in": "r²SCAN", "before_relaxation": {"source": "a calculated one from the Materials Project", "space_group": "Fd-3m", "origin_choice": 2, "cell": {"a": 6.438}, "sites": [["Ti", "8a", 0.125, 0.125, 0.125], ["Be", "16d", 0.5, 0.5, 0.5]]}}, "values": {"formation_energy_eV_per_atom": -0.251, "energy_above_hull_meV_per_atom": 0, "cohesive_energy_eV_per_atom": 4.34, "band_gap_eV": 0.0, "states_at_fermi_level_per_eV_per_atom": 0.34, "unenhanced_sommerfeld_coefficient_mJ_per_K2_per_mol_of_atoms": 0.81, "density_g_per_cm3": 3.29, "volume_Å3_per_atom": 11.08, "magnetic_order": "ferromagnetic", "kind_of_order_is_decided_in_this_method": true, "net_moment_μB_per_formula_unit": 1.25, "dimensions_of_bonding": 3, "is_polar": false, "nearest_neighbours_Å": {"Be–Be": 2.27, "Ti–Be": 2.67}, "neighbours": {"Ti": "12 Be at 2.67 Å and 4 Ti at 2.78 Å", "Be": "6 Be at 2.27 Å and 6 Ti at 2.67 Å [icosahedron]"}, "lowest_mixture_of_other_formulas": [{"formula": "TiBe3", "space_group": "R-3m", "share_of_atoms": 0.667, "formation_energy_eV_per_atom": -0.238, "structure_is_from": "the Materials Project"}, {"formula": "TiBe", "space_group": "Pm-3m", "share_of_atoms": 0.333, "formation_energy_eV_per_atom": -0.161, "structure_is_from": "the Materials Project"}], "energy_above_that_mixture_meV_per_atom": -38}, "measured": ["Measurements find no magnetic order, down to below 10 K, by magnetic susceptibility (Acker et al., Journal of Magnetism and Magnetic Materials, 1981).", "The measured Sommerfeld coefficient is 42 mJ/K² per mole of formula units, from the specific heat (quoted by Jeong et al., arXiv:cond-mat/0510598, 2005).", "Measured: Sommerfeld coefficient 18.77 mJ/(K²·mol of atoms) (zero field, at 0 K, low-temperature heat capacity).", "Measured: Sommerfeld coefficient 18.8 mJ/(K²·mol of atoms).", "Measured: Sommerfeld coefficient 14 mJ/(K² mol of atoms) (from the specific heat).", "Measured: band gap 0 eV (a metal, no gap).", "Measured: density 3.23 g/cm³."], "notes_on_the_results": {"notes": ["Another structure of this formula, one built by analogy in space group P6_3/mmc, lies 7 meV per atom above the crystal.", "The relaxed crystal is itself among the listed phases, one from the Materials Project, and the Materials Project or the COD lists a sample in its space group."]}, "run_times": {"relaxation_and_ground_state": ["r²SCAN single point, 7 runs: from 3 s (6 atoms, 9×9×9 k-mesh, light settings) to 6 s (12 atoms, 432 k-points, spin-polarised, light settings) on 4 vCPUs (AMD EPYC), summing to 33 s.", "r²SCAN single point, 3 runs (spin-polarised): from 5 s (12 atoms, 432 k-points, light settings) to 9 s (24 atoms, 216 k-points, light settings) on 16 vCPUs (AMD EPYC), summing to 20 s.", "r²SCAN relaxation (6 atoms, 8×8×8 k-mesh, spin-polarised, 5 steps): 8 s on 4 vCPUs (AMD EPYC).", "r²SCAN relaxation (12 atoms, 256 k-points, spin-polarised, 5 steps): 8 s on 16 vCPUs (AMD EPYC).", "r²SCAN single point (6 atoms, 9×9×9 k-mesh, spin-polarised, light settings): 13 s on 4 vCPUs (AMD EPYC).", "r²SCAN single point with band energies (6 atoms, 11×11×11 k-mesh, bands at 132 k-points, spin-polarised): 10 s on 4 vCPUs (AMD EPYC).", "Together these used 12 vCPU-minutes."]}}